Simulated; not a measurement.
{"series": "Responses to fields and strains: HfO2 with 2n La on cation sites and n anion vacancies, in a cell of 32 formula units, as a (001) film at -2% strain", "what_changes": "the number n", "about": "These values are gathered from the members' own records, and the series may have further members that aren't given here. A pair of members is compared in the methods that have both. The methods disagree on it if two put it in opposite orders, each by more than any stated margin, and it's otherwise too close to tell if one is within that margin. Signs are counted likewise. A percentage is null where the mean size is within the margin. Agreement between methods doesn't show that they're right.", "quantities": [{"quantity": "the polar phase's static permittivity normal to the film", "methods_and_checks": ["DFT, for one domain at 0 K, from structures that the learned potential PET-MAD proposed. Each functional has its own relaxations. Against measurements, the static permittivity of stress-free cells in r²SCAN+rVV10 had errors of −31 to +145% (8 values) in HfO2 and its alloys and −11 to +27% (6 values) in ZrO2 and its alloys."], "members": [{"member": "n = 0 (Hf32O64)", "r²SCAN+rVV10": 20.4, "r²SCAN": 20.9, "PBEsol": 21.3, "LDA": 20.2}, {"member": "n = 1 (Hf30La2O63)", "r²SCAN+rVV10": 23.2, "r²SCAN": 23.4, "PBEsol": 23.7, "LDA": 22.7}, {"member": "n = 2 (Hf28La4O62)", "note": "In every method the polar cell lies 25 to 26% of the way from the pure phase to the antipolar phase, so its piezoelectric constants can be far from an undistorted one's.", "r²SCAN+rVV10": 26.7, "r²SCAN": 25.7, "PBEsol": 28.7}], "agreement": {"margin": 0.3, "all methods": {"on_each_member's_sign": {"agree": 3, "disagree": 0}, "on_each_pair's_order": {"agree": 3, "disagree": 0}}, "r²SCAN against r²SCAN+rVV10": {"on_each_member's_sign": {"agree": 3, "disagree": 0}, "on_each_pair's_order": {"agree": 3, "disagree": 0}, "mean_difference": -0.1, "mean_absolute_difference_as_percent_of_the_mean_size": 2.4, "mean_absolute_difference_in_changes_between_members_as_percent_of_their_mean_size": 23.8}, "PBEsol against r²SCAN+rVV10": {"on_each_member's_sign": {"agree": 3, "disagree": 0}, "on_each_pair's_order": {"agree": 3, "disagree": 0}, "mean_difference": 1.13, "mean_absolute_difference_as_percent_of_the_mean_size": 4.8, "mean_absolute_difference_in_changes_between_members_as_percent_of_their_mean_size": 23.8}, "LDA against r²SCAN+rVV10": {"on_each_member's_sign": {"agree": 2, "disagree": 0}, "on_each_pair's_order": {"agree": 1, "disagree": 0}, "mean_difference": -0.35, "mean_absolute_difference_as_percent_of_the_mean_size": 1.6, "mean_absolute_difference_in_changes_between_members_as_percent_of_their_mean_size": 10.7}}}, {"quantity": "the polar phase's e33, in C/m²", "methods_and_checks": ["DFT, for one domain at 0 K, from structures that the learned potential PET-MAD proposed. Each functional has its own relaxations. Signs are for an axis along the polarisation, as counted from the fluorite structure. This quantity wasn't checked against measurements in HfO2 or ZrO2."], "members": [{"member": "n = 0 (Hf32O64)", "r²SCAN+rVV10": -0.82, "r²SCAN": -0.65, "PBEsol": -0.75, "LDA": -0.92}, {"member": "n = 1 (Hf30La2O63)", "r²SCAN+rVV10": -0.87, "r²SCAN": -0.73, "PBEsol": -0.87, "LDA": -1.08}, {"member": "n = 2 (Hf28La4O62)", "note": "In every method the polar cell lies 25 to 26% of the way from the pure phase to the antipolar phase, so its piezoelectric constants can be far from an undistorted one's.", "r²SCAN": 0.08, "PBEsol": 0.27}]}, {"quantity": "the polar phase's d33 with its plane clamped, in pm/V", "methods_and_checks": ["DFT, for one domain at 0 K, from structures that the learned potential PET-MAD proposed. Each functional has its own relaxations. Signs are for an axis along the polarisation, as counted from the fluorite structure. This quantity wasn't checked against measurements in HfO2 or ZrO2."], "members": [{"member": "n = 0 (Hf32O64)", "r²SCAN+rVV10": -1.87, "r²SCAN": -1.47, "PBEsol": -1.77, "LDA": -2.09}, {"member": "n = 1 (Hf30La2O63)", "r²SCAN+rVV10": -2.21, "r²SCAN": -1.86, "PBEsol": -2.31, "LDA": -2.73}, {"member": "n = 2 (Hf28La4O62)", "note": "In every method the polar cell lies 25 to 26% of the way from the pure phase to the antipolar phase, so its piezoelectric constants can be far from an undistorted one's.", "r²SCAN": 0.34, "PBEsol": 1.12}]}, {"quantity": "the tetragonal phase's static permittivity normal to the film, with its fourfold axis along the film's normal", "methods_and_checks": ["DFT, for one domain at 0 K, from structures that the learned potential PET-MAD proposed. Each functional has its own relaxations. Against measurements, the static permittivity of stress-free cells in r²SCAN+rVV10 had errors of −31 to +145% (8 values) in HfO2 and its alloys and −11 to +27% (6 values) in ZrO2 and its alloys."], "members": [{"member": "n = 0 (Hf32O64)", "r²SCAN+rVV10": 16.5, "r²SCAN": 16.4, "PBEsol": 17.6, "LDA": 17.8}, {"member": "n = 1 (Hf30La2O63)", "note": "In every method the tetragonal cell has distorted with the cell's own period, and only 23 to 46% of the Hf and Zr that could have eight bonds keep them. That can halve its permittivity.", "r²SCAN+rVV10": 22.6, "r²SCAN": 21.7, "PBEsol": 23.9, "LDA": 23.6}, {"member": "n = 2 (Hf28La4O62)", "note": "In every method the tetragonal cell has distorted with the cell's own period, and only 38 to 52% of the Hf and Zr that could have eight bonds keep them. That can halve its permittivity.", "r²SCAN+rVV10": 22.5, "r²SCAN": 20.5, "PBEsol": 24.0, "LDA": 26.4}], "agreement": {"margin": 0.2, "all methods": {"on_each_member's_sign": {"agree": 3, "disagree": 0}, "on_each_pair's_order": {"agree": 2, "disagree": 1}}, "r²SCAN against r²SCAN+rVV10": {"on_each_member's_sign": {"agree": 3, "disagree": 0}, "on_each_pair's_order": {"agree": 2, "disagree": 0, "too_close_to_tell": 1}, "mean_difference": -1.0, "mean_absolute_difference_as_percent_of_the_mean_size": 4.9, "mean_absolute_difference_in_changes_between_members_as_percent_of_their_mean_size": 31.1}, "PBEsol against r²SCAN+rVV10": {"on_each_member's_sign": {"agree": 3, "disagree": 0}, "on_each_pair's_order": {"agree": 2, "disagree": 0, "too_close_to_tell": 1}, "mean_difference": 1.3, "mean_absolute_difference_as_percent_of_the_mean_size": 6.3, "mean_absolute_difference_in_changes_between_members_as_percent_of_their_mean_size": 6.6}, "LDA against r²SCAN+rVV10": {"on_each_member's_sign": {"agree": 3, "disagree": 0}, "on_each_pair's_order": {"agree": 2, "disagree": 0, "too_close_to_tell": 1}, "mean_difference": 2.07, "mean_absolute_difference_as_percent_of_the_mean_size": 10.1, "mean_absolute_difference_in_changes_between_members_as_percent_of_their_mean_size": 47.5}}}, {"quantity": "the monoclinic phase's static permittivity normal to the film, with its long axis (when stress-free) along the film's normal and its twofold axis in the film's plane", "methods_and_checks": ["DFT, for one domain at 0 K, from structures that the learned potential PET-MAD proposed. Each functional has its own relaxations. Against measurements, the static permittivity of stress-free cells in r²SCAN+rVV10 had errors of −31 to +145% (8 values) in HfO2 and its alloys and −11 to +27% (6 values) in ZrO2 and its alloys."], "members": [{"member": "n = 0 (Hf32O64)", "r²SCAN+rVV10": 14.3, "r²SCAN": 14.5, "PBEsol": 14.9, "LDA": 14.2}, {"member": "n = 1 (Hf30La2O63)", "r²SCAN+rVV10": 15.5, "r²SCAN": 15.7, "PBEsol": 15.9, "LDA": 15.2}, {"member": "n = 2 (Hf28La4O62)", "r²SCAN+rVV10": 16.6, "r²SCAN": 16.8, "PBEsol": 17.1, "LDA": 16.5}], "agreement": {"margin": 0.2, "all methods": {"on_each_member's_sign": {"agree": 3, "disagree": 0}, "on_each_pair's_order": {"agree": 3, "disagree": 0}}, "r²SCAN against r²SCAN+rVV10": {"on_each_member's_sign": {"agree": 3, "disagree": 0}, "on_each_pair's_order": {"agree": 3, "disagree": 0}, "mean_difference": 0.2, "mean_absolute_difference_as_percent_of_the_mean_size": 1.3, "mean_absolute_difference_in_changes_between_members_as_percent_of_their_mean_size": 0.0}, "PBEsol against r²SCAN+rVV10": {"on_each_member's_sign": {"agree": 3, "disagree": 0}, "on_each_pair's_order": {"agree": 3, "disagree": 0}, "mean_difference": 0.5, "mean_absolute_difference_as_percent_of_the_mean_size": 3.2, "mean_absolute_difference_in_changes_between_members_as_percent_of_their_mean_size": 8.7}, "LDA against r²SCAN+rVV10": {"on_each_member's_sign": {"agree": 3, "disagree": 0}, "on_each_pair's_order": {"agree": 3, "disagree": 0}, "mean_difference": -0.167, "mean_absolute_difference_as_percent_of_the_mean_size": 1.1, "mean_absolute_difference_in_changes_between_members_as_percent_of_their_mean_size": 8.7}}}]}